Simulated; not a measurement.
{"film": "amorphous In–Ga–Zn oxide (In:Ga:Zn = 10:1:1)", "defect": "one N in place of an O", "series": "N atoms in place of O in amorphous In–Ga–Zn oxide (In:Ga:Zn = 10:1:1), from site to site", "method": "Plane-wave PAW DFT in our DFT code, at the one k-point (¼, ¼, ¼) and at the film's own fixed lattice. r²SCAN found the structures, with the middle of a smooth cutoff at 330 eV in the searches and then at 540 eV. HSE06, DD-PBE0 and HISS are single points at those structures, at 510 eV. DD-PBE0 has 1/ε∞ = 0.25 of exact exchange, by the film's calculated ε∞, and HISS is a double range-separated hybrid. An even number of electrons was relaxed without spin, and then tested for a lower magnetic state in r²SCAN, but not in the hybrids. \"HSE06, relaxed\" is no single point, but has each structure converged again in HSE06. At each charge DFT relaxed starting structures about the site. Where a first round of those gave a form of the wanted sort, with an even number of electrons, a learned potential proposed more. The lowest form of that sort was taken, which needn't be the lowest in the cell. Where hops were searched, it then settled, step by step, into any lower minimum that it reaches with its charge kept, either over less than 0.2 eV or, if that minimum is no hop away, by a way no higher than its lowest hop. The film wasn't annealed about it. At −1 it's the ion N³⁻ at the chosen O's site, or within 2.5 Å of it. At 0 that N has one hole, and at +1 it's bonded to a neighbouring O, wherever the two then lie. A lone N with two holes, or one that is bonded to several O, wasn't searched. A single hole counts as trapped if two atoms have at least 0.45 of its spin in r²SCAN, by Hirshfeld's moments. r²SCAN tends to spread a hole, and to distort the film too little about it. It may find none where a hybrid would, and the hybrids' single points may bind one too weakly. That, or a missed form, would make the correlation energy U too low. A formation energy has the Fermi level at the same method's conduction edge, counts N from ½N₂ and O from ½O₂ at rest, and has Kumagai and Oba's correction for a charge's images. A level (q/q′) is the Fermi level at which those charges' lowest forms tie. Unless they say otherwise, levels are counted from the same method's conduction edge in the perfect cell, with its atoms at rest, so a positive one is in the band. The valence edge is that cell's highest filled level, and a level under it means that the holes would rather be in the band. Two charges' forms may lie at different places, and what is calculated from both then includes the energy of that move. The edges are from a 2×2×2 mesh through Γ. Electrons that spread over more than a quarter of the atoms are the band's, and give no value. Atoms' charges and spins, lengths and harmonic wavenumbers are r²SCAN's, the last with all but the defect's own atoms held. A free energy adds the ideal gases, those atoms' modes and an O₂'s spin states, less the chosen O's three modes for each O of the film that those atoms include or replace, and no other change in the film's vibrations or edges. To see whether the glass itself had relaxed, each of r²SCAN's forms was undone and relaxed, which can miss a gain. A form one hop away wasn't, and may include one. It's the end of a hop that was recorded, and others may end lower. In, Ga and Zn count as bonded to O, F or N within 2.65, 2.35 and 2.5 Å, and to Cl within 0.35 more. Two anions are bonded within 2.1 Å, or 2.3 with Cl. A metal's count of O leaves out an added O₂. Its bond to O is broken or made if it passes that length by 0.15 Å on both sides. Coordinates are in Å from the middle of the defect's anions, or from the O that has most of a lone hole, as are a form's distances to the chosen site and to other forms. The film's change leaves out any atom that is added or taken out, with its bonds.", "film's_making": "The film is modelled by 7 cubic, periodic and stoichiometric cells of 177 atoms, with no surface and no hydrogen of their own. A learned potential cooled each from a melt, at 30 K/ps from 1,900 to 700 K, at no pressure. Most compositions were cooled more slowly, but those like this one then tend to crystallise. 1 more of this film's cells was dropped for beginning to crystallise. r²SCAN relaxed the cells to zero pressure, though a cube keeps a shear stress of about 1 GPa, and aged them: it put a vacancy (neutral, and +2) or a proton at each O, or a hydride beside each metal atom, relaxed, undid that and relaxed again, and kept any form that was over 0.04 eV lower with no O–O or metal–metal bond. A wider search can still find lower ones. A sputtered or ALD film isn't made so, and its structure may differ.", "known_errors": "At 30 sites of ten such defects in three compositions, r²SCAN's search was repeated with up to twice the starts and other random shakes. Of their 55 forms, 51 kept their energy within 0.05 eV. The other four differed by 0.3 to 0.5 eV (20 to 35% of r²SCAN's mean gap), two each way, so a search can miss a lower form. In cells four times as large, relaxed again in r²SCAN at the lower cutoff and with no new search, 55 formation energies moved by 0.13 eV, and 39 levels by 0.12 (root mean squares; both about 9% of that gap). Those of charged added O, of two holes and of two trapped electrons moved by up to 0.5. At the same structures, 16 r²SCAN levels differed in VASP by 0.04 eV, and 47 formation energies by 0.08 (root mean squares; 3 and 6% of that gap). From each method's conduction edge, 27 two-electron levels of added O, and of N, F or Cl in an O's place, lay on average 0.60 eV higher in r²SCAN than in the RPA with G₀W₀'s edge, and 0.42 higher in HSE06 (20 and 14% of G₀W₀'s gap). DD-PBE0's and HISS's differed from the RPA's by 2 and 4% of it (root mean squares).", "lab_check": "No energy or level of this defect in an amorphous film was compared with a measurement, so those and their trends with composition are unchecked. In crystals, the enthalpies of making Zn₃N₂, GaN and InN from their metals' oxides and N₂, with O₂ given off, were compared with measured ones, at 298 K and with r²SCAN's harmonic modes. HSE06's were 8% too low (0.39 eV for each N; a root mean square), which misses our bar of 0.2 eV, DD-PBE0's 8%, r²SCAN's 6% and HISS's 3%. HSE06's changes between metals were off by 22% of the measured changes, within our bar of 50%. In crystalline ZnO, the (0/−1) level's depth under the conduction edge was compared with a measured optical threshold. HSE06's was 45% too shallow (0.95 eV), which misses our bar of 0.3 eV, r²SCAN's 72%, DD-PBE0's 30% and HISS's 27%, though a threshold can overstate a level's depth. There HSE06 puts most of the neutral form's hole on N, as is observed. The level's change between oxides is unchecked. HSE06's gap of amorphous InGaZnO₄ is 21% under measured ones, and DD-PBE0's and HISS's are 8 to 9% over.", "cell": {"atoms": "In60 Ga6 Zn6 O105", "side_Å": 13.43, "film's_density_g/cm³": 6.57}, "site": "cell 7, site 153 (InGaZn), an O that was chosen at random, apart from its cell's others", "that_O_in_the_perfect_film": {"its_metals_(and_how_many_O_each_has)": "Ga at 1.83 Å (5 O), Zn at 1.94 Å (4 O), In at 2.13 Å (6 O)", "Bader_charge_e": -1.31, "electron's_potential_energy_over_the_mean_at_O_eV": 0.63, "atoms_within_3.5_Å_of_it_xyz": "O 0.00 0.00 0.00; Ga -0.85 -1.60 0.28; Zn -0.71 1.36 1.19; In 1.74 1.07 -0.59; O 0.33 -2.60 -0.82; O -2.50 -0.50 1.05; O 1.11 2.39 1.14; O -0.12 0.64 3.01; O 3.04 0.24 1.02; O 2.38 0.04 -2.22; O -0.57 -2.65 1.83; In 1.26 -1.72 -2.51; O 0.92 2.71 -1.64; O -1.84 2.81 0.54"}, "cell's_gap_eV": {"r²SCAN": 1.16, "HSE06": 2.12, "DD-PBE0": 2.81, "HISS": 3.02, "HSE06, relaxed": 2.11}, "calculated_static_permittivity_in_the_correction": 14.6, "charges": [{"charge": "+1", "starting_structures": "33, of which 1 shared their charge with a band, or had no bond to hold it", "it_is": "N bonded to an O", "bonds": ["O–N at 1.584 Å"], "its_anions": [{"atom": "O", "its_metals_(and_how_many_O_each_has)": "Ga at 1.96 Å (4 O), In at 2.19 Å (6 O)", "Bader_charge_e": -0.9}, {"atom": "N", "its_metals_(and_how_many_O_each_has)": "Ga at 1.90 Å (4 O), Zn at 2.01 Å (3 O), In at 2.17 Å (5 O)", "Bader_charge_e": -0.96}], "from_the_chosen_site_Å": 0.8, "film's_change": {"furthest_move": "O by 1.95 Å", "move_over_0.5_Å": "2 O", "bonds_broken": "4 In–O", "bonds_made": "1 In–O"}, "atoms_within_3.5_Å_xyz": "O -0.32 -0.31 -0.66; N 0.32 0.31 0.66; Ga -0.89 -1.11 1.04; In 1.94 1.60 0.02; Zn -0.52 1.85 1.64; In 1.30 -1.07 -1.92; O -2.49 -0.22 1.57; O 2.59 0.56 -1.62; O -2.00 -2.45 -0.06; O 2.38 -2.08 -0.35; O -0.52 -2.48 2.19; O 0.99 3.18 -1.04", "its_own_atoms'_wavenumbers_cm⁻¹": [773, 604, 425, 395, 281, 216], "highest_filled_Kohn–Sham_level,_where_it's_over_the_valence_edge_and_lies_at_the_defect,_from_the_conduction_edge_eV": {"r²SCAN": -0.32, "HSE06": -1.24, "DD-PBE0": -1.93, "HISS": -2.12, "HSE06, relaxed": -1.21}, "formation_energy_eV": {"r²SCAN": 4.94, "HSE06": 5.11, "DD-PBE0": 5.43, "HISS": 5.77, "HSE06, relaxed": 5.3}, "of_which_the_images'_correction_in_r²SCAN_eV": 0.1, "to_add_for_a_free_energy_eV": {"against": "1 bar of N₂ and 0.2 bar of O₂"}}, {"charge": "0", "starting_structures": "8, of which 2 shared their charge with a band, or had no bond to hold it", "its_anions": [{"atom": "N", "its_metals_(and_how_many_O_each_has)": "Ga at 1.87 Å (3 O), Zn at 1.95 Å (3 O), In at 2.20 Å (5 O)", "Bader_charge_e": -1.13, "spin": 0.81}], "atoms_with_at_least_0.1_of_the_hole's_spin": [{"atom": "N", "its_metals_(and_how_many_O_each_has)": "Ga at 1.87 Å (3 O), Zn at 1.95 Å (3 O), In at 2.20 Å (5 O)", "Bader_charge_e": -1.13, "spin": 0.81, "is_the_defect's_own_atom": true}], "from_the_chosen_site_Å": 0.07, "film's_change": {"furthest_move": "O by 0.53 Å", "move_over_0.5_Å": "1 O", "bonds_broken": "1 Ga–O", "bonds_made": "1 In–O"}, "atoms_within_3.5_Å_xyz": "N 0.00 0.00 0.00; Ga -0.66 -1.74 0.16; Zn -0.62 1.42 1.18; In 1.81 1.05 -0.67; O 1.20 2.40 1.13; O 0.47 -2.74 -0.89; O -0.06 0.63 2.98; O -2.88 -0.23 1.02; O -0.51 -2.64 1.79; O 3.09 0.20 0.97; O 0.96 2.70 -1.65; O 2.44 -0.01 -2.29; O -1.79 2.82 0.55; O -2.35 1.59 -1.89; In 1.36 -1.79 -2.59", "formation_energy_eV": {"r²SCAN": 4.59, "HSE06": 4.66, "DD-PBE0": 4.66, "HISS": 4.71}}, {"charge": "−1", "starting_structures": "25", "it_is": "a nitride ion", "its_anions": [{"atom": "N", "its_metals_(and_how_many_O_each_has)": "Ga at 1.84 Å (3 O), Zn at 1.95 Å (3 O), In at 2.21 Å (5 O), In at 2.33 Å (5 O)", "Bader_charge_e": -1.55}], "from_the_chosen_site_Å": 0.67, "film's_change": {"furthest_move": "In by 0.81 Å", "move_over_0.5_Å": "1 In and 1 O", "bonds_broken": "2 In–O and 1 Ga–O", "bonds_made": "1 In–O"}, "atoms_within_3.5_Å_xyz": "N 0.00 0.00 0.00; Ga -0.86 -1.55 -0.50; Zn -0.78 1.70 0.54; In 1.56 1.10 -1.11; In 0.17 -0.84 2.16; O -0.31 1.20 2.46; O 1.07 2.70 0.49; O 0.27 -2.51 -1.56; O -0.76 -2.65 1.09; O 3.02 0.39 0.38; O -3.14 0.02 0.42; O 1.94 -2.02 1.72; In 1.82 1.88 2.25", "its_own_atoms'_wavenumbers_cm⁻¹": [759, 481, 368], "highest_filled_Kohn–Sham_level,_where_it's_over_the_valence_edge_and_lies_at_the_defect,_from_the_conduction_edge_eV": {"r²SCAN": -0.47, "HSE06": -1.32, "DD-PBE0": -2.01, "HISS": -2.09, "HSE06, relaxed": -1.48}, "formation_energy_eV": {"r²SCAN": 5.05, "HSE06": 4.79, "DD-PBE0": 4.49, "HISS": 4.5, "HSE06, relaxed": 4.75}, "of_which_the_images'_correction_in_r²SCAN_eV": 0.1, "to_add_for_a_free_energy_eV": {"against": "1 bar of N₂ and 0.2 bar of O₂", "100 °C": -0.05}}], "between_the_charges'_forms_in_r²SCAN_Å": {"+1 and 0": 0.8, "+1 and −1": 1.3, "0 and −1": 0.7}, "levels_from_the_conduction_edge_eV": {"(+1/−1)": {"r²SCAN": 0.05, "HSE06": -0.16, "DD-PBE0": -0.47, "HISS": -0.64, "HSE06, relaxed": -0.27}, "(+1/0)": {"r²SCAN": -0.35, "HSE06": -0.44, "DD-PBE0": -0.77, "HISS": -1.05}, "(0/−1)": {"r²SCAN": 0.46, "HSE06": 0.13, "DD-PBE0": -0.17, "HISS": -0.22}}, "those_levels_over_the_valence_edge_eV": {"(+1/−1)": {"r²SCAN": 1.21, "HSE06": 1.96, "DD-PBE0": 2.34, "HISS": 2.39, "HSE06, relaxed": 1.84}, "(+1/0)": {"r²SCAN": 0.81, "HSE06": 1.68, "DD-PBE0": 2.05, "HISS": 1.97}, "(0/−1)": {"r²SCAN": 1.62, "HSE06": 2.25, "DD-PBE0": 2.64, "HISS": 2.8}}, "correlation_energy_U,_the_second_electron's_level_less_the_first's_eV": {"r²SCAN": 0.81, "HSE06": 0.57, "DD-PBE0": 0.6, "HISS": 0.83}, "stablest_of_these_charges_at_the_conduction_edge,_before_any_hop": {"r²SCAN": "0", "HSE06": "0", "DD-PBE0": "−1", "HISS": "−1", "HSE06, relaxed": "−1"}, "those_methods_agree_on_it": false, "notes": ["At charge 0, relaxing in HSE06 led to another structure, with a move of 0.7 Å, so that has no value.", "HSE06's relaxation of the perfect film moved an atom by 0.6 Å, so its formation energies may include a change of the film's own."], "note_on_the_runs": "A run of rough relaxations has up to four, with the time of all and the steps of the longest.", "run_times": ["rough r²SCAN relaxations of a search, in our DFT code, 27 runs (177 atoms): 116 to 2,578 s each on 4 vCPUs (AMD EPYC, Intel Xeon).", "relaxations with a learned potential, and not DFT, 2 runs (177 atoms): 10 to 11 s each on one shared H100.", "r²SCAN relaxation and single point, in our DFT code, 3 runs (177 atoms): 311 to 560 s each on 8 vCPUs (AMD EPYC, AMD EPYC 9755).", "single points in HSE06, DD-PBE0, HISS, with the search for lower states, in our DFT code, 3 runs (177 atoms): 42 to 126 s each on one H100.", "HSE06 relaxation and single point, in our DFT code, 3 runs (177 atoms): 25 to 51 s each on one H100.", "r²SCAN force constants by finite differences, in our DFT code, 3 runs (177 atoms): 220 to 615 s each on 8 vCPUs (AMD EPYC, AMD EPYC 9755).", "the molecule N₂ in each method, with its modes, in our DFT code (2 atoms): 176 s on 8 vCPUs (AMD EPYC 9755).", "the molecule O₂ in each method, in our DFT code (2 atoms): 82 s on one H200.", "rough r²SCAN relaxations of a search, in our DFT code (177 atoms): 9 s on one H200.", "r²SCAN relaxation and single point, in our DFT code (177 atoms): 16 s on one H200.", "single points in HSE06, DD-PBE0, HISS, with the search for lower states, in our DFT code (177 atoms): 48 s on one H200.", "HSE06 relaxation and single point, in our DFT code (177 atoms): 28 s on one H200.", "single points in r²SCAN, HSE06, DD-PBE0, HISS, with the search for lower states, in our DFT code (177 atoms): 148 s on one H200.", "single points in HSE06, with the search for lower states, in our DFT code (177 atoms): 44 s on one H200."]}